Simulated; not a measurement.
{"formula": "Cs3NbSe4", "space_group": "Pnma", "property": "phonon spectrum", "method": {"name": "harmonic phonons by finite displacements in r²SCAN+rVV10", "program": "The DFT code for the forces and phonopy 4.13 for the interpolation, with our own scripts for the force constants and sums", "known_error": "In our tests of r²SCAN on insulators without moments, the highest optical frequency at Γ, without any longitudinal shift, was typically 1.3% from the measured one (91 crystals) and the entropy at 298 K 1.2% (62), with nine in ten within about 6 and 4%, but one soft polar mode was 30% too low."}, "notes": ["The force constants are from frozen waves at 8 distinct wavevectors, on a superlattice that is at least 20 Å across.", "The LO–TO splitting is from Born charges and ε∞ found by perturbation theory with r²SCAN.", "The optical frequencies at Γ are without the shift of the longitudinal modes.", "The sums over the modes are given whether or not the crystal survives to each temperature, and leave out anharmonicity and thermal expansion.", "An instability between the calculated wavevectors could be missed, as could a weak one to a uniform strain.", "The Debye temperature is that of a Debye spectrum with the same mean frequency, and can lie far from the usual one, which rests on the sound waves.", "The dispersion's lines are in the reciprocal axes of the conventional cell, and run from Γ up to the wave that doubles the primitive cell. A point with * is interpolated, which is least sure for the lowest branches, and can make a real mode imaginary. At ζ = 0 the longitudinal modes have their shift for that direction. Only the lowest and the highest modes are listed, and … stands for the rest.", "Wavevectors q are in the reciprocal axes of the conventional cell.", "The remaining notes are on the crystal's structure and ground state.", "The gap in r²SCAN+rVV10 is typically 20 to 30% too narrow, by our tests."], "caution": "The crystal's structure or ground state is in some doubt; see the notes after the results.", "structure": {"cell": {"a": 10.241, "b": 11.822, "c": 10.249}, "sites": [["Cs", "4c", 0.1449, 0.25, 0.093], ["Cs", "8d", 0.0462, 0.5398, 0.2935], ["Nb", "4c", 0.2205, 0.25, 0.5203], ["Se", "4c", 0.0029, 0.25, 0.4303], ["Se", "4c", 0.2058, 0.25, 0.7536], ["Se", "8d", 0.1672, 0.5817, 0.9532]], "relaxed_in": "r²SCAN+rVV10", "starting_structure": "a measured one from the Crystallography Open Database"}, "values": {"has_imaginary_modes": false, "highest_frequency_cm-1": 338, "optical_frequencies_at_gamma_cm-1": [18, 21, 28, 30, 31, 32, 34, 35, 36, 36, 37, 38, 41, 41, 43, 44, 45, 45, 47, 48, 49, 52, 52, 52, 53, 55, 57, 57, 58, 59, 59, 59, 60, 63, 63, 64, 67, 69, 70, 70, 71, 72, 72, 73, 74, 75, 75, 75, 76, 77, 77, 77, 82, 83, 85, 87, 88, 99, 100, 101, 101, 102, 103, 105, 106, 112, 113, 113, 114, 114, 115, 115, 115, 116, 118, 118, 119, 252, 252, 252, 252, 318, 318, 321, 322, 322, 323, 325, 326, 327, 330, 330, 334], "highest_longitudinal_frequency_at_gamma_cm-1": 338, "frequencies_at_zone_boundary_cm-1": {"q = (1/2, 0, 1/2)": [14, 14, 28, 28, 28, 28, 30, 30, 31, 31, 35, 35, 38, 38, 44, 44, 45, 45, 47, 47, 48, 48, 51, 51, 52, 52, 55, 55, 56, 56, 57, 57, 58, 58, 58, 58, 63, 63, 66, 66, 68, 68, 68, 68, 71, 71, 74, 74, 75, 75, 75, 75, 81, 81, 83, 83, 83, 83, 86, 86, 100, 100, 100, 100, 104, 104, 105, 105, 113, 113, 113, 113, 114, 114, 115, 115, 117, 117, 118, 118, 252, 252, 252, 252, 318, 318, 319, 319, 326, 326, 326, 326, 332, 332, 333, 333], "q = (1/2, 0, 0)": [14, 14, 20, 20, 26, 26, 28, 28, 34, 34, 38, 38, 40, 40, 41, 41, 41, 41, 44, 44, 48, 48, 50, 50, 51, 51, 52, 52, 55, 55, 56, 56, 61, 61, 62, 62, 63, 63, 65, 65, 67, 67, 68, 68, 71, 71, 71, 71, 74, 74, 76, 76, 83, 83, 83, 83, 84, 84, 88, 88, 100, 100, 101, 101, 104, 104, 105, 105, 113, 113, 114, 114, 114, 114, 115, 115, 116, 116, 119, 119, 252, 252, 252, 252, 320, 320, 321, 321, 323, 323, 326, 326, 332, 332, 332, 332], "q = (0, 0, 1/2)": [16, 16, 18, 18, 25, 25, 31, 31, 33, 33, 34, 34, 38, 38, 43, 43, 44, 44, 45, 45, 46, 46, 48, 48, 49, 49, 53, 53, 55, 55, 56, 56, 63, 63, 64, 64, 65, 65, 67, 67, 69, 69, 70, 70, 72, 72, 74, 74, 75, 75, 75, 75, 79, 79, 79, 79, 85, 85, 87, 87, 99, 99, 100, 100, 103, 103, 106, 106, 112, 112, 113, 113, 114, 114, 115, 115, 116, 116, 119, 119, 252, 252, 252, 252, 318, 318, 320, 320, 326, 326, 326, 326, 332, 332, 332, 332], "q = (0, 1/2, 0)": [18, 18, 18, 18, 26, 26, 28, 28, 30, 30, 36, 36, 38, 38, 40, 40, 42, 42, 44, 44, 44, 44, 50, 50, 52, 52, 56, 56, 56, 56, 57, 57, 58, 58, 60, 60, 60, 60, 65, 65, 69, 69, 69, 69, 72, 72, 72, 72, 73, 73, 78, 78, 82, 82, 82, 82, 85, 85, 91, 91, 99, 99, 101, 101, 104, 104, 105, 105, 112, 112, 114, 114, 114, 114, 115, 115, 118, 118, 118, 118, 252, 252, 252, 252, 318, 318, 321, 321, 323, 323, 324, 324, 331, 331, 336, 336], "q = (0, 1/2, 1/2)": [20, 20, 20, 20, 25, 25, 30, 30, 31, 31, 31, 31, 38, 38, 40, 40, 47, 47, 47, 47, 48, 48, 50, 50, 53, 53, 54, 54, 57, 57, 58, 58, 58, 58, 60, 60, 62, 62, 63, 63, 69, 69, 69, 69, 72, 72, 73, 73, 74, 74, 77, 77, 80, 80, 82, 82, 85, 85, 86, 86, 99, 99, 100, 100, 104, 104, 105, 105, 112, 112, 113, 113, 114, 114, 114, 114, 117, 117, 119, 119, 252, 252, 252, 252, 319, 319, 320, 320, 324, 324, 325, 325, 333, 333, 334, 334], "q = (1/2, 1/2, 0)": [21, 21, 21, 21, 29, 29, 29, 29, 30, 30, 30, 30, 42, 42, 42, 42, 46, 46, 46, 46, 47, 47, 47, 47, 51, 51, 51, 51, 57, 57, 57, 57, 58, 58, 58, 58, 64, 64, 64, 64, 69, 69, 69, 69, 73, 73, 73, 73, 77, 77, 77, 77, 79, 79, 79, 79, 86, 86, 86, 86, 100, 100, 100, 100, 105, 105, 105, 105, 114, 114, 114, 114, 114, 114, 114, 114, 118, 118, 118, 118, 252, 252, 252, 252, 320, 320, 320, 320, 323, 323, 323, 323, 333, 333, 333, 333], "q = (1/2, 1/2, 1/2)": [21, 21, 21, 21, 28, 28, 28, 28, 35, 35, 35, 35, 40, 40, 40, 40, 43, 43, 43, 43, 49, 49, 49, 49, 53, 53, 53, 53, 59, 59, 59, 59, 62, 62, 62, 62, 64, 64, 64, 64, 69, 69, 69, 69, 72, 72, 72, 72, 75, 75, 75, 75, 77, 77, 77, 77, 86, 86, 86, 86, 99, 99, 99, 99, 105, 105, 105, 105, 113, 113, 113, 113, 114, 114, 114, 114, 118, 118, 118, 118, 252, 252, 252, 252, 319, 319, 319, 319, 324, 324, 324, 324, 334, 334, 334, 334]}, "dispersion_cm-1": {"(ζ, 0, 0)": {"ζ = 0": [0, 0, 0, 18, 21, 28, 30, 31, 32, 35, 35, 36, 36, 37, 38, 41, 41, 43, "…", 326, 330, 330, 333, 334], "ζ = 1/4*": [9, 10, 17, 20, 23, 27, 30, 32, 32, 33, 34, 36, 36, 38, 40, "…", 326, 330, 331, 333, 333], "ζ = 1/2": [14, 14, 20, 20, 26, 26, 29, 29, 34, 34, 37, 37, 40, 40, 41, 41, 41, 41, 44, 44, 48, 48, 50, 50, 51, 51, 52, 52, 55, 55, "…", 321, 321, 323, 323, 326, 326, 332, 332, 332, 332]}, "(0, ζ, 0)": {"ζ = 0": [0, 0, 0, 18, 21, 28, 30, 31, 35, 35, 36, 36, 37, 38, 38, 41, 41, 43, 44, "…", 327, 330, 330, 334, 338], "ζ = 1/4*": [8, 9, 16, 21, 24, 26, 29, 30, 30, 31, 35, 37, 39, 39, 39, 40, "…", 326, 330, 331, 335, 337], "ζ = 1/2": [18, 18, 18, 18, 26, 26, 28, 28, 30, 30, 36, 36, 38, 38, 40, 40, 42, 42, 44, 44, 45, 45, 50, 50, 52, 52, 55, 55, 55, 55, 57, 57, "…", 321, 321, 323, 323, 324, 324, 331, 331, 336, 336]}, "(0, 0, ζ)": {"ζ = 0": [0, 0, 0, 18, 21, 28, 30, 31, 32, 35, 35, 36, 36, 37, 38, 41, 41, 43, "…", 327, 330, 330, 334, 334], "ζ = 1/4*": [9, 10, 20, 20, 20, 26, 29, 30, 32, 33, 35, 35, 36, 40, 40, "…", 327, 330, 331, 333, 333], "ζ = 1/2": [16, 16, 18, 18, 25, 25, 31, 31, 33, 33, 34, 34, 38, 38, 43, 43, 44, 44, 45, 45, 46, 46, 48, 48, 49, 49, 53, 53, 55, 55, "…", 320, 320, 326, 326, 326, 326, 332, 332, 332, 332]}}, "density_of_states": {"bin_width_cm-1": 20, "percent_of_modes": [3, 12, 21, 21, 9, 18, 0, 0, 0, 0, 0, 0, 4, 0, 0, 3, 10]}, "mean_frequency_cm-1": 109, "mean_frequency_by_element_cm-1": {"Cs": 56, "Nb": 225, "Se": 119}, "debye_temperature_of_the_mean_frequency_K": 208, "widest_gap_cm-1": 133, "branch_groups": [{"branches": 80, "range_cm-1": [0, 119], "kinetic_energy_percent": {"Se": 49, "Cs": 45}}, {"branches": 4, "range_cm-1": [252, 252], "kinetic_energy_percent": {"Se": 100}}, {"branches": 12, "range_cm-1": [318, 338], "kinetic_energy_percent": {"Nb": 60, "Se": 40}}], "zero_point_energy_meV_per_atom": 20.2, "vibrational_free_energy_meV_per_atom": {"50 K": 18, "100 K": 8, "200 K": -26, "298 K": -71, "600 K": -254, "1000 K": -557}, "vibrational_entropy_J_per_K_mol_atoms": {"50 K": 12.3, "100 K": 24.5, "200 K": 39.6, "298 K": 49.0, "600 K": 66.1, "1000 K": 78.7}, "isochoric_heat_capacity_J_per_K_mol_atoms": {"50 K": 15.0, "100 K": 20.0, "200 K": 23.1, "298 K": 24.0, "600 K": 24.7, "1000 K": 24.9}, "isochoric_specific_heat_at_298_K_J_per_g_K": 0.238, "mean_on_site_force_constant_N_per_m": {"Cs": 28, "Nb": 362, "Se": 102}, "rms_displacement_along_one_axis_at_298_K_Å": {"Cs": 0.184, "Nb": 0.138, "Se": 0.174}, "rms_displacement_along_one_axis_at_0_K_Å": {"Cs": 0.052, "Nb": 0.041, "Se": 0.054}, "rms_displacement_by_axis_at_298_K_Å": {"Cs": {"a": 0.172, "b": 0.207, "c": 0.17}, "Nb": {"a": 0.129, "b": 0.157, "c": 0.127}, "Se": {"a": 0.161, "b": 0.19, "c": 0.169}}}, "ground_state": {"method": "r²SCAN+rVV10", "program": "dft", "energy_above_hull_meV_per_atom": 0, "magnetic_order": "none"}, "notes_on_the_results": {"notes": ["The zone's boundary is listed only where a wave doubles the cell. The softest mode there has 57% of its kinetic energy on Cs and 36% on Se, and moves the atoms mostly along b. Cs moves furthest.", "The remaining notes are on the crystal's structure and ground state.", "Learned potentials relaxed some other structures of this formula and put them higher, and DFT didn't calculate them, so one may still be lower."]}, "run_times": {"this_property": ["r²SCAN+rVV10 single point, 119 runs: from 27 s (32 atoms, 32 k-points) to 6.0 min (64 atoms, 16 k-points) on 16 vCPUs, summing to 3.9 h.", "r²SCAN DFPT permittivity and Born charges with their ground state (32 atoms, 3×3×3 k-mesh, further k-points of its own for the field's response): 53 s on 16 vCPUs (AMD EPYC).", "phonopy, phonon spectrum and thermal properties from given force constants (32 atoms): 8 s on 4 vCPUs (Intel Xeon).", "phonopy, phonon density of states from given force constants (32 atoms): 2 s on 4 vCPUs (Intel Xeon).", "phonopy, phonon dispersion from given force constants (32 atoms): 2 s on 4 vCPUs (Intel Xeon).", "Together these used 63 vCPU-hours."]}}